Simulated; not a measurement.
{"formula": "Tl4BiPa3O12", "space_group": "Im-3m", "property": "band gap", "method": {"name": "HSE06, without phonons or spin–orbit coupling, but for the values that name the coupling", "program": "dft", "known_error": "In our three tests on gaps that end in an empty f level, HSE06 without spin–orbit coupling lay 0 to 1.1 eV above the measured optical gap."}, "notes": ["Whether the gap is direct is left open, since the calculated cell is nearly 4 copies of a smaller one, whose bands it folds together.", "The change that spin–orbit coupling makes to the gap is from HSE06 made self-consistent with it.", "The remaining notes are on the crystal's structure and ground state.", "Few compounds of Pa have been made, so a missing competing phase is likelier than usual."], "values": {"band_gap_eV": 1.79, "gap_type": null, "least_direct_gap_eV": null, "band_gap_with_spin_orbit_eV": 1.77}, "structure": {"cell": {"a": 8.676}, "sites": [["Tl", "8c", 0.25, 0.25, 0.25], ["Bi", "2a", 0, 0, 0], ["Pa", "6b", 0, 0.5, 0.5], ["O", "12d", 0.25, 0, 0.5], ["O", "12e", 0.2466, 0, 0]], "relaxed_in": "r²SCAN", "starting_structure": "a calculated one from the Alexandria database"}, "ground_state": {"method": "r²SCAN", "program": "dft", "energy_above_hull_meV_per_atom": 53, "band_gap_eV": 1.19, "band_gap_with_spin_orbit_eV": 1.16, "magnetic_order": "none"}, "notes_on_the_results": {"notes": ["The coupling changes the ground state's gap by at most a third, and on average narrows its direct gaps by under a third of the least one, so the bands are taken not to be inverted by it."]}, "run_times": {"this_property": ["HSE06 single point, 2 runs (20 atoms): 41 s (32 k-points) and 56 s (4×4×4 k-mesh) on 16 vCPUs (Intel Xeon).", "HSE06+SOC single point (20 atoms, 32 k-points): 10 min on 16 vCPUs (Intel Xeon).", "Together these used 3.2 vCPU-hours."]}}